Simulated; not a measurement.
{"formula": "YbPd", "space_group": "Pm-3m", "property": "relaxed structure and formation energy", "method": {"name": "r²SCAN", "program": "our DFT code", "known_error": "On alloys and other crystals with few anions or none in our tests, it missed measured formation enthalpies by 0.05 eV per atom and volumes by 1.5% on average."}, "notes": ["A learned potential took the relaxation's first steps, and DFT finished it. No distortion of lower symmetry was looked for, except any that an order of spins or orbitals brings, so the crystal may be unstable against one.", "The values with spin–orbit coupling rest on a further run, with no atom moved and the spins started along c. All the others leave it out. In our tests on six compounds, our DFT code and VASP differed by 0.01 eV per atom on average in the coupling's effect on the formation energy.", "The hull is built from a list of measured and predicted phases of these elements, in the same method. Most of those were relaxed by a learned potential and then loosely by DFT, which in a few left the potential's cell as it was.", "In our tests the cohesive energies of 22 transition metals missed by 0.4 eV per atom on average, and a compound carries its elements' errors in proportion.", "The formation energy is relative to fcc Yb and fcc Pd (ferromagnetic in r²SCAN, unlike the real metal; the moments lower it by about 10 meV per atom).", "A real form can lie above another if it is made at high pressure or temperature. DFT can also misrank two forms, as r²SCAN puts rutile above anatase, and hcp Co above bcc.", "r²SCAN binds trivalent Yb too weakly, by about 0.6 eV for each Yb atom beyond its usual error, and divalent YbCl₂ by 0.4, in our tests against measurement. It also puts Yb's filled 4f levels too high, which narrows the gap of a compound of divalent Yb or closes it."], "caution": "Some of these results are doubtful; see the notes after them.", "values": {"formation_energy_eV_per_atom": -0.826, "energy_above_hull_meV_per_atom": 16, "cohesive_energy_eV_per_atom": 3.89, "band_gap_eV": 0.0, "states_at_fermi_level_per_eV_per_atom": null, "unenhanced_sommerfeld_coefficient_mJ_per_K2_per_mol_of_atoms": null, "density_g_per_cm3": 11.15, "volume_Å3_per_atom": 20.81, "magnetic_order": "antiferromagnetic", "kind_of_order_is_decided_in_this_method": false, "net_moment_μB_per_formula_unit": 0.0, "formation_energy_with_spin_orbit_eV_per_atom": -0.857, "band_gap_with_spin_orbit_eV": 0.0, "states_at_fermi_level_with_spin_orbit_per_eV_per_atom": null, "dimensions_of_bonding": 3, "is_polar": false, "nearest_neighbours_Å": {"Yb–Pd": 3.0}, "neighbours": {"Yb": "8 Pd at 3.00 Å and 6 Yb at 3.47 Å", "Pd": "8 Yb at 3.00 Å and 6 Pd at 3.47 Å"}, "lowest_mixture_of_other_formulas": null, "energy_above_that_mixture_meV_per_atom": null}, "measured": ["Measured at an unlisted temperature: a = 3.440 Å (Walter and Wohlleben, Physical Review B 35, 3576, 1987; COD 1539278). The relaxed volume is 2.3% larger.", "The measured valence of the f ion is 2.87, at 300 K, by resonant x-ray emission spectroscopy (Tegomo Chiogo et al., arXiv:2601.05766, 2026).", "Measured: band gap 0 eV (CsCl-type, a metal, no gap).", "Measured: formation enthalpy -132 kJ/mol (Knudsen effusion mass loss and mass spectrometry).", "Measured: formation enthalpy -132 kJ/mol, or -0.684 eV/atom (Knudsen effusion mass loss and mass spectrometry).", "Measured: volume 20.48 Å³/atom (diffraction).", "Measured: volume 20.35 Å³/atom (diffraction)."], "structure": {"cell": {"a": 3.466}, "sites": [["Yb", "1a", 0, 0, 0], ["Pd", "1b", 0.5, 0.5, 0.5]], "relaxed_in": "r²SCAN", "before_relaxation": {"source": "a measured one from the Crystallography Open Database", "space_group": "Pm-3m", "cell": {"a": 3.44}, "sites": [["Yb", "1a", 0, 0, 0], ["Pd", "1b", 0.5, 0.5, 0.5]]}}, "notes_on_the_results": {"notes": ["The crystal lies 16 meV per atom above another structure of this formula, one built by analogy with a form of YPd, in space group Cmcm. That structure has a formation energy of −0.841 eV per atom and 22.1 Å³ per atom, and is listed with 4 atoms in its primitive cell. On its own mesh of k-points, that structure's gap is zero in r²SCAN.", "The relaxed crystal is itself among the listed phases, one from the Materials Project, and the Materials Project or the COD lists a sample in its space group.", "The magnetic order is undecided, since the lowest states are too close to rank with confidence. DFT often gives a metal weak moments that the real one lacks, so this one's may not be real.", "Spin–orbit coupling takes its largest spin moment from 0.32 to 0.21 μB.", "No value is given for the states at the Fermi level or the Sommerfeld coefficient, since the states vary too steeply with energy there for an average to describe them."]}, "run_times": {"relaxation_and_ground_state": ["Our DFT code, r²SCAN single point, 7 runs: from 3 s (2 atoms, 2,048 k-points, light settings) to 41 s (4 atoms, 1,024 k-points, spin-polarised, light settings) on 4 vCPUs (AMD EPYC), summing to 1.9 min.", "Our DFT code, r²SCAN relaxation, 2 runs (2 atoms, spin-polarised): 54 s (5,324 k-points, 4 steps) and 60 s (2,048 k-points, 8 steps) on 4 vCPUs (AMD EPYC).", "Our DFT code, r²SCAN relaxation, 2 runs (4 atoms, 2,662 k-points, spin-polarised, 4 steps): 60 to 87 s each on 16 vCPUs (AMD EPYC).", "Our DFT code, r²SCAN single point with band energies (4 atoms, 2,662 k-points, bands at 249 k-points, spin-polarised): 25 s on 16 vCPUs (AMD EPYC).", "Our DFT code, r²SCAN single point with density of states (4 atoms, 1,728 k-points, spin-polarised): 34 s on 4 vCPUs (AMD EPYC).", "Our DFT code, r²SCAN+SOC single point with density of states (4 atoms, 1,728 k-points): 4.7 min on 16 vCPUs (AMD EPYC).", "Together these used 2.3 vCPU-hours."]}}